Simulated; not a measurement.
{"formula": "CrPS3", "space_group": "Pnma", "property": "electric field gradients and quadrupole couplings", "method": {"name": "r²SCAN+rVV10", "program": "dft", "known_error": "In our tests on 74 crystals, none a known magnet or with a U, 83 quadrupole couplings lay typically 10% from the measured ones, but small ones can be far off, and in four salts with nearly degenerate d orbitals Fe's Mössbauer splittings were mostly 1.6 to 3 times too large."}, "notes": ["The gradients are for atoms at rest. Vzz is the tensor's principal value of largest size. A coupling is the size of eQVzz/h, for the isotope's tabulated quadrupole moment Q (Stone, IAEA, INDC(NDS)-0833, 2021). A site's number counts its element's sites in the structure's order.", "The gradients are those of the magnetic state, whose order, uneven filling of the orbitals or slight distortion can give a site a gradient or an asymmetry that the structure's symmetry forbids. Where it makes a site's atoms differ, the largest is given. An NQR line leaves out the hyperfine field of that order, which would split it.", "The remaining notes are on the crystal's structure and ground state.", "Without a U, the gap in r²SCAN+rVV10 of a compound with moments on an open d shell can be several times too narrow.", "r²SCAN+rVV10 can choose the wrong magnetic order, or give one to a crystal that really has none."], "caution": "The crystal's structure or ground state is in some doubt; see the notes after the results.", "structure": {"cell": {"a": 8.845, "b": 3.36, "c": 13.14}, "sites": [["Cr", "4c", 0.1365, 0.25, 0.0461], ["P", "4c", 0.0752, 0.25, 0.6438], ["S", "4c", 0.0183, 0.25, 0.8876], ["S", "4c", 0.1757, 0.25, 0.4965], ["S", "4c", 0.2831, 0.25, 0.2049]], "relaxed_in": "r²SCAN+rVV10", "starting_structure": "a guess, made by putting other elements into another crystal's structure, and relaxing or resizing it with learned potentials"}, "values": {"sites": {"Cr": {"Vzz_1e21_V_per_m2": 0.61, "asymmetry": 0.13, "isotope": "53Cr", "quadrupole_coupling_size_MHz": 2.23, "highest_NQR_line_MHz": 1.12}, "P": {"Vzz_1e21_V_per_m2": -11.0, "asymmetry": 0.12}, "S1": {"Vzz_1e21_V_per_m2": -1.11, "asymmetry": 0.75, "Vzz_axis": "at 69° to its shortest bond (to Cr)", "isotope": "33S", "quadrupole_coupling_size_MHz": 1.86, "highest_NQR_line_MHz": 1.02}, "S2": {"Vzz_1e21_V_per_m2": 14.7, "asymmetry": 0.14, "Vzz_axis": "towards a neighbouring P", "isotope": "33S", "quadrupole_coupling_size_MHz": 24.6, "highest_NQR_line_MHz": 12.3}, "S3": {"Vzz_1e21_V_per_m2": -16.4, "asymmetry": 0.6, "Vzz_axis": "towards a neighbouring Cr", "isotope": "33S", "quadrupole_coupling_size_MHz": 27.6, "highest_NQR_line_MHz": 14.6}}}, "ground_state": {"method": "r²SCAN+rVV10", "program": "dft", "energy_above_hull_meV_per_atom": 95, "magnetic_order": "antiferromagnetic"}, "notes_on_the_results": {"notes": ["By Löwdin's projections, S1's p orbital along the axis of Vzz holds 1.59 electrons, and the two across it 1.54 each on average; S2's p orbital along the axis of Vzz holds 1.21 electrons, and the two across it 1.66 each on average; S3's p orbital along the axis of Vzz holds 1.71 electrons, and the two across it 1.28 each on average. These counts move charge from anions to cations, so they compare only between sites with like neighbours, and to about 0.03 electron. In our tests such counts followed large changes of a gradient, but not always those of about 10%.", "The remaining notes are on the crystal's structure and ground state.", "Against the structure on which the magnetic orders were first compared, the lowest one's relaxation strains the crystal by up to 3.0% and shifts atoms by up to 0.09 Å."]}, "run_times": {"this_property": ["r²SCAN+rVV10 single point with electric field gradients (20 atoms, 96 k-points, spin-polarised): 51 s on 16 vCPUs (AMD EPYC).", "r²SCAN+rVV10 single point (20 atoms, 96 k-points, spin-polarised): 58 s on 16 vCPUs (AMD EPYC).", "Together these used 29 vCPU-minutes."]}}